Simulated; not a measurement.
{"formula": "Na2TlRuCl8", "space_group": "P2/m", "property": "effective masses", "method": {"name": "r²SCAN+rVV10 without spin–orbit coupling or phonons, as the bare bands' conductivity masses, averaged over each edge's carriers at 300 K", "program": "The DFT code and BoltzTraP2 26.3.1"}, "notes": ["A carrier's mass is the harmonic mean over directions.", "The distance to the next band is the least at one k-point, among the states within 0.1 eV of the edge.", "Spin–orbit coupling on its heavy atoms can change the masses markedly.", "The moments are held in their order, which a real crystal may have lost at 300 K. Another order, even of nearly the same energy, can halve or double a heavy mass.", "Values are capped at 50 mₑ. A heavier mass is only rough, and the interpolation's noise can make it far too light.", "The remaining notes are on the crystal's structure and ground state.", "Without a U, the gap in r²SCAN+rVV10 of a compound with moments on an open d shell can be several times too narrow.", "The magnetic orders were compared without spin–orbit coupling, which is strong on Ru, and can change which is lowest.", "r²SCAN+rVV10 can choose the wrong magnetic order, or give one to a crystal that really has none."], "caution": "Some of these results are doubtful; see the notes after them.", "structure": {"cell": {"a": 5.927, "b": 7.794, "c": 6.269, "beta": 92.31}, "sites": [["Na", "2i", 0, 0.2618, 0], ["Tl", "1g", 0.5, 0, 0.5], ["Ru", "1h", 0.5, 0.5, 0.5], ["Cl", "2m", 0.2417, 0, 0.1664], ["Cl", "2n", 0.2712, 0.5, 0.1869], ["Cl", "4o", 0.2776, 0.279, 0.6417]], "relaxed_in": "r²SCAN+rVV10", "starting_structure": "a calculated one from the Alexandria database"}, "values": {"electron_mass_mₑ": 43, "electron_masses_by_direction_mₑ": {"at 21° from a": 21, "at 21° from [101]": "over 50", "along b": "over 50"}, "electron_density_of_states_mass_mₑ": 14, "effective_density_of_conduction_states_at_300_K_per_cm3": 1.3e+21, "distance_to_the_next_conduction_band_of_its_spin_eV": 0.23, "hole_mass_mₑ": 15, "hole_masses_by_direction_mₑ": {"at 4° from [101]": 6.8, "at 7° from [10−1]": 21, "along b": "over 50"}, "hole_density_of_states_mass_mₑ": 8.6, "effective_density_of_valence_states_at_300_K_per_cm3": 6.3e+20, "distance_to_the_next_valence_band_of_its_spin_eV": 0.34}, "ground_state": {"method": "r²SCAN+rVV10", "program": "dft", "energy_above_hull_meV_per_atom": 40, "magnetic_order": "antiferromagnetic"}, "notes_on_the_results": {"notes": ["Electrons: 21.3 mₑ at 21° from a, 52 at 21° from [101] and 250 along b, with a harmonic mean of 42.7. Their density-of-states mass, with all bands and valleys, is 13.6 mₑ. At the edge's own wavevector, the next band of its spin lies 0.72 eV higher. Among the states within 0.1 eV of the edge, that vertical distance falls to about 0.23 eV.", "Holes: 6.83 mₑ at 4° from [101], 21.0 at 7° from [10−1] and 97 along b, with a harmonic mean of 14.7. Their density-of-states mass, with all bands and valleys, is 8.57 mₑ. At the edge's own wavevector, the next band of its spin lies 0.49 eV lower. Among the states within 0.1 eV of the edge, that vertical distance falls to about 0.34 eV.", "HSE06 puts a band edge in another valley, so the masses may differ from these.", "The gap of these bands, 0.61 eV, is well under HSE06's, 1.89, so their edges may be other states than the real ones, or have other shapes.", "The magnetic cell is twice as large as the crystal's primitive cell. That folds the bands, so the next band can be the same one, brought from another wavevector."], "on_the_method": {"known_error": "We have no test on magnets or on bands as narrow as its electrons' and holes', whose masses depend strongly on the functional, and whose real carriers often hop as small polarons."}}, "run_times": {"this_property": ["r²SCAN+rVV10 single point with band energies, 5 runs (24 atoms, 75 k-points, spin-polarised): from 27 s (bands at 32 k-points) to 2.6 min (bands at 320 k-points) on 16 vCPUs (Intel Xeon), summing to 7.1 min.", "BoltzTraP2, band interpolation and Boltzmann transport (24 atoms, 10 bands, 161 irreducible k-points): 5 s on 4 vCPUs (AMD EPYC).", "Together these used 1.9 vCPU-hours."]}}